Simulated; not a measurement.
{"formula": "Co2CuSnGe", "space_group": "Pmma", "property": "plasma frequency and Fermi velocity", "method": {"name": "r²SCAN", "program": "The DFT code and BoltzTraP2 26.3.1", "known_error": "In our tests on 28 metals, its plasma frequencies missed the measured ones by 13% in the median and were mostly too high, most of all in the magnets Fe and FeSn, at 1.7 and 2.6 times the measured."}, "notes": ["BoltzTraP2 interpolated the bands from 252 irreducible k-points. The sums over the Fermi surface are at 300 K, without spin–orbit coupling. The plasma frequency is Drude's, unscreened. All electrons are taken to have one mean free path λ, which isn't calculated. Correlations that make electrons heavier are left out.", "These are the figures of the magnetic order that is given, and can change much with that order.", "The remaining notes are on the crystal's structure and ground state.", "r²SCAN puts the magnetic metals Cr, Fe and Co too low in energy beside many of their compounds, so one that has been made can seem unstable, most of all where that element is among its competing phases. r²SCAN puts grey tin, the reference for Sn, about 0.1 eV per atom too far below white tin, the metal (against the real difference in Mehl et al., arXiv:2010.07168). So a metal's formation energy can be about 0.1 eV too high for each Sn atom, as our fit to measured intermetallics also finds, with a wide scatter. That changes its energy above the hull only where elemental Sn is a competing phase.", "r²SCAN can give a metal moments that are too large, or that the real one lacks, and can choose the wrong order."], "caution": "The crystal's structure or ground state is in some doubt; see the notes after the results.", "values": {"plasma_frequency_eV": 4.39, "rms_fermi_velocity_1e5_m_per_s": 4.8, "resistivity_times_mean_free_path_1e-16_ohm_m2": 12.7, "lowest_plasma_frequency_eV": 3.11, "highest_plasma_frequency_eV": 6.02, "resistivity_times_mean_free_path_along_best_axis_1e-16_ohm_m2": 6.71, "resistivity_times_mean_free_path_along_worst_axis_1e-16_ohm_m2": 26.6, "spin_polarisation_of_current_percent": 20}, "structure": {"cell": {"a": 4.987, "b": 4.136, "c": 6.741}, "sites": [["Co", "2a", 0, 0, 0], ["Co", "2e", 0.25, 0, 0.3611], ["Cu", "2d", 0, 0.5, 0.5], ["Sn", "2f", 0.25, 0.5, 0.1329], ["Ge", "2e", 0.25, 0, 0.7023]], "relaxed_in": "r²SCAN", "starting_structure": "a calculated one, made by putting other elements into a structure from the Materials Project or the Crystallography Open Database and relaxing it with the learned potential PET-OMat"}, "ground_state": {"method": "r²SCAN", "program": "dft", "energy_above_hull_meV_per_atom": 47, "magnetic_order": "ferromagnetic", "kind_of_order_is_decided_in_this_method": false}, "notes_on_the_results": {"notes": ["The plasma frequency is 6.02 eV along b, 3.46 along a and 3.11 along c, with a root mean square of 4.39.", "The resistivity times λ is 6.71 × 10⁻¹⁶ Ω m² along b, 20.5 along a and 26.6 along c, with a harmonic mean of 12.7.", "The mean plasma frequency is 3.40 eV for the majority spin and 2.79 eV for the minority spin, which add in squares. In these sums the two spins have 0.22 and 0.22 states per eV and atom, with root-mean-square velocities of 5.27 and 4.29 × 10⁵ m/s. With one relaxation time, the current's spin polarisation is 20%, in favour of the majority spin.", "The remaining notes are on the crystal's structure and ground state.", "The magnetic order is undecided, since the lowest states are too close to rank with confidence."]}, "run_times": {"this_property": ["r²SCAN single point with band energies, 3 runs (10 atoms, 672 k-points, spin-polarised): from 29 s (bands at 105 k-points) to 36 s (bands at 320 k-points) on 16 vCPUs (AMD EPYC), summing to 97 s.", "BoltzTraP2, band interpolation and Boltzmann transport, 2 runs (10 atoms, 16 bands): 8 s (105 irreducible k-points) and 10 s (252 irreducible k-points) on 4 vCPUs (Intel Xeon).", "Together these used 27 vCPU-minutes."]}}